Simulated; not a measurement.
{"property": "formation energy and charge levels of a defect in a 2D semiconductor or insulator", "host": "monolayer MoTe₂ (2H)", "formula": "MoTe2", "defect": "Si on a site of Mo beside an adatom of H", "symbol": "Si_Mo–H_ad", "series": ["Atoms on a site of Mo, beside an adatom of H, in monolayer MoTe₂, with what is put in changing", "Monolayers with Si on the site of a cation beside H as an adatom, with the host changing"], "method": "Plane-wave PAW DFT in our DFT code, on a free-standing monolayer that repeats only in its plane, with no symmetry and no vibrations. r²SCAN+rVV10 made 118 rough relaxations in a cell of 36 sites at one k-point, from different sites, remade bonds, random moves and net spins, and from the lowest neutral shapes among 120 relaxations in a learned potential. The search had no starts from the learned potential PET-MAD. In 3,051 other cases its starts gave a neutral form over 0.1 eV (4% of a typical gap) below the other first starts' in 1.0%, and such a form of another defect in 2.4%. That test covered only neutral states. r²SCAN+rVV10 relaxed the lowest few at each charge in the main cell of 108 sites at Γ, and HSE06, which has no dispersion here, relaxed the lowest few of those, and each charge's shape at the next. r²SCAN+rVV10 also tried HSE06's lowest. rev-vdW-DF2 relaxed only r²SCAN+rVV10's lowest, or failing that HSE06's. Each of these three functionals has its own lattice, which is held. Forces were brought under 0.025 eV/Å. The charges from −2 to +2 were tried. The screened hybrid is a single point on HSE06's structure. It is r²SCAN with a share of exact exchange that follows the sheet's calculated screening, from 5% at short range to 100% at long range. Spin–orbit coupling is only in the values that name it, which are single points with any moment along the normal. Each listed charge's lowest state in the main cell was tested by our DFT code's search for lower electronic states. A charged cell is corrected to a lone defect by our own form of the dielectric-slab correction (after Komsa and others, Phys. Rev. X 4, 031044), with r²SCAN+rVV10's static polarisabilities and the far atoms' potentials.", "lab_check_and_known_error": "This kind missed its lab check for levels, sites and ionisation energies, and passed it for the type of doping. The levels were measured by tunnelling in Mo and W dichalcogenides on substrates, while these sheets are free, and are themselves uncertain by 0.1 to 0.35 eV. With spin–orbit shifts added, HSE06's one-electron levels missed 21 measured depths by 0.30 eV on average (14% of the gap, against a mark of 10%), mostly by being shallower, and ordered 87% of clearly different pairs rightly. Its charge transition levels missed 12 by 0.29 eV (15%), the screened hybrid's by 0.27 (14%), and both ordered only 55% rightly. HSE06 had the measured type of doping in 24 of 26 cases, and the site, shape or spin in 10 of 14, some of them measured on thicker crystals, and two hosts' ionisation energies missed by 3% on average. Before doubtful measurements were set aside those were 25 of 29, 10 of 15 and, for three hosts, 6%. No formation energy was checked against a measurement. In r²SCAN+rVV10, and mostly in Mo and W dichalcogenides, a cell about twice as large moved formation energies and levels by 0.02 eV on average (under 1% of the mean energy or gap), though a shallow carrier's can move by 0.2. In that functional VASP repeated 49 formation energies to 0.02 eV on average (0.7% of their mean size), and 99 levels to under 0.01 eV (0.3% of the gap). In 59 cases from across this kind, a search with three times the starts found an HSE06 state that was over 0.1 eV lower (4% of a typical gap) at 10 of 195 charges, by up to 0.85 eV, though at none in a Mo or W dichalcogenide.", "definitions": "A defect counts as named while its guests stay near their sites and no other atom leaves its own by most of a bond. Other defects of the same atoms, such as swaps, weren't searched in full. Charge transition levels are thermodynamic, between the lowest shapes and spins found at each charge, and include the weakly screened energy of charging a sheet in vacuum. Of the band gaps, only the screened hybrid's and G₀W₀'s have that energy too, so a level just beyond another method's edge (a negative depth) can be inside a free sheet's gap. The screened hybrid's depths can be a few tenths of an eV too large, as its gap is mostly wider than G₀W₀'s and lacks spin–orbit coupling. A substrate or a dielectric would narrow the gap, and make donors and acceptors shallower. A carrier spreads over the cell if its mean weight on the outer half of the atoms is over 60% of that on all. A charge that is only such a carrier isn't counted, and a method that doesn't hold a charge has no value for its levels. A defect that is positive at mid-gap acts as a donor, and one that is negative as an acceptor, while a neutral one may still be a deep trap. There two charges are given where a level lies within 0.1 eV, and a neutral defect's spread carrier counts as given up. The screening length is 2π times the in-plane polarisability. One-electron levels are Kohn–Sham eigenvalues above that method's valence band, aligned by the far atoms with no charge correction. They're among the ten bands on either side of the last filled one, less those that spread over the cell. Without spin or spin–orbit coupling each holds two electrons. HSE06's solid reservoirs have r²SCAN+rVV10's cells, which are scaled to its own minimum unless they hold layers, chains or molecules. In a limit that is rich in one of the host's elements, the monolayer sets the other's, and no further compound is considered. A method in which the monolayer is unstable against its elements has no such limits. Heights count from the bent sheet, and nearest atoms are in Å from the defect's middle, with z along the normal. Moments are Hirshfeld's. A small v is a vacancy.", "notes": ["In HSE06 and r²SCAN+rVV10 neutral Si_Mo–H_ad is metastable, since the same atoms are lower as another defect, which is described at the end. No barrier between them was calculated, and no other neutral value is of that form.", "Si_Mo–H_ad(+1) has another spin within 0.05 eV in HSE06, so its spin is undecided.", "Si_Mo–H_ad(0) has opposed moments in HSE06, which favours them, so it may be a broken-symmetry stand-in for the true spin state. Its largest moment is 0.6 μB there, and 0.5 in r²SCAN+rVV10.", "Si_Mo–H_ad(-1) has opposed moments in HSE06, which favours them, so it may be a broken-symmetry stand-in for the true spin state. Its largest moment is 0.6 μB there, and 0.0 in r²SCAN+rVV10.", "In r²SCAN+rVV10 the level to the charge +2 lies well inside the valence band, and isn't listed.", "In HSE06 the level to the charge -2 lies well inside the conduction band, and isn't listed."], "host_values": {"lattice_constants_Å": {"HSE06": [3.512], "r²SCAN+rVV10": [3.54], "rev-vdW-DF2": [3.538]}, "bonds_in_HSE06_Å": {"Mo–Te": [2.7]}, "band_gap_eV": {"HSE06": 1.57, "screened hybrid": 1.9, "r²SCAN+rVV10": 1.17, "rev-vdW-DF2": 1.11, "r²SCAN+rVV10 with spin–orbit coupling": 1.04, "G₀W₀ from r²SCAN, on HSE06's structure": 1.67}, "valence_band_from_the_vacuum_eV": {"HSE06": -5.22, "screened hybrid": -5.4, "r²SCAN+rVV10": -5.08, "rev-vdW-DF2": -5.08, "r²SCAN+rVV10 with spin–orbit coupling": -4.95}, "static_screening_length_in_r²SCAN+rVV10_Å": 67.6, "carriers_trapped_by_the_perfect_sheet": {"about": "In the same cells and methods, the sheet with no defect was searched for a pair of holes or of electrons that traps itself, from joined atoms and broken bonds, and in HSE06 for a single carrier, from a few distortions. A positive depth means that they are lower trapped than in the band, and a negative one that the state is metastable. No barrier to trapping was calculated, and none of this was checked against a measurement.", "states": [{"carriers": "an electron", "structure_in_HSE06": "No bond is made or broken. The largest moment is 0.78 μB, on Mo.", "transition": "(0/-1)", "below_the_conduction_band_eV": {"HSE06": -0.06, "screened hybrid": 0.02}}, {"carriers": "two electrons", "structure_in_HSE06": "No bond is made or broken. The largest moment is 0.80 μB, on Mo.", "transition": "(0/-2)", "below_the_conduction_band_eV": {"HSE06": -0.33, "screened hybrid": -0.24}}]}, "formation_energy_eV_per_formula_unit": {"HSE06": -1.0, "r²SCAN+rVV10": -0.66, "rev-vdW-DF2": -0.53}}, "formation_energy_when_neutral_eV": {"caution": "Some of these results are doubtful; see the notes after them.", "from diamond-structure Si, H₂ gas and bcc Mo": {"HSE06": 2.98, "r²SCAN+rVV10": 2.85, "rev-vdW-DF2": 2.78}, "on the two limits": "They are lower bounds, since a guest's own compounds with the host's elements may form first, which can raise them by several eV.", "Mo-rich, with Si from diamond-structure Si and H from H₂ gas": {"HSE06": 2.98, "r²SCAN+rVV10": 2.85, "rev-vdW-DF2": 2.78}, "Te-rich, with Si from diamond-structure Si and H from H₂ gas": {"HSE06": 1.98, "r²SCAN+rVV10": 2.19, "rev-vdW-DF2": 2.25}, "notes_on_the_results": {"caution": ["At the charge 0 the same atoms were 0.1 eV lower as another defect, in HSE06, which isn't counted."]}}, "energy_to_part_it_into_its_two_neutral_defects_eV": {"HSE06": 1.73, "r²SCAN+rVV10": 1.65, "rev-vdW-DF2": 1.65}, "charge_with_the_Fermi_level_at_mid_gap": {"HSE06": "0 or -1", "screened hybrid": "0", "r²SCAN+rVV10": "0", "rev-vdW-DF2": "0 or -1"}, "charges_stable_within_the_gap": {"HSE06": [1, 0, -1], "screened hybrid": [1, 0, -1]}, "charge_transition_levels": [{"transition": "(+1/0)", "caution": "Some of these results are doubtful; see the notes after them.", "from_the_vacuum_eV": {"HSE06": -4.98, "screened hybrid": -4.94, "r²SCAN+rVV10": -5.0, "rev-vdW-DF2": -5.09, "r²SCAN+rVV10 with spin–orbit coupling": -4.98}, "above_the_valence_band_eV": {"HSE06": 0.23, "screened hybrid": 0.46, "r²SCAN+rVV10": 0.07, "rev-vdW-DF2": -0.01, "r²SCAN+rVV10 with spin–orbit coupling": -0.03}, "below_the_conduction_band_eV": {"HSE06": 1.34, "screened hybrid": 1.45, "r²SCAN+rVV10": 1.1, "rev-vdW-DF2": 1.11, "r²SCAN+rVV10 with spin–orbit coupling": 1.07}, "notes_on_the_results": {"caution": ["At the charge 0 the same atoms were 0.1 eV lower as another defect, in HSE06, which isn't counted."]}}, {"transition": "(0/-1)", "caution": "Some of these results are doubtful; see the notes after them.", "from_the_vacuum_eV": {"HSE06": -4.38, "screened hybrid": -4.33, "r²SCAN+rVV10": -4.39, "rev-vdW-DF2": -4.47, "r²SCAN+rVV10 with spin–orbit coupling": -4.36}, "above_the_valence_band_eV": {"HSE06": 0.84, "screened hybrid": 1.06, "r²SCAN+rVV10": 0.69, "rev-vdW-DF2": 0.61, "r²SCAN+rVV10 with spin–orbit coupling": 0.58}, "below_the_conduction_band_eV": {"HSE06": 0.73, "screened hybrid": 0.84, "r²SCAN+rVV10": 0.49, "rev-vdW-DF2": 0.49, "r²SCAN+rVV10 with spin–orbit coupling": 0.45}, "notes_on_the_results": {"caution": ["At the charge 0 the same atoms were 0.1 eV lower as another defect, in HSE06, which isn't counted."]}}], "agreement_of_the_methods": "HSE06, r²SCAN+rVV10 and rev-vdW-DF2 agree on the sign of the formation energy from the elements, and span 0.20 eV, or 7% of the largest. HSE06, screened hybrid, r²SCAN+rVV10 and rev-vdW-DF2 agree on its charge at mid-gap, though a level lies close to there. From the vacuum, the 4 functionals' (+1/0) levels span 0.15 eV, or 10% of HSE06's gap. From the vacuum, the 4 functionals' (0/-1) levels span 0.14 eV, or 9% of HSE06's gap.", "states": [{"charge": 1, "method": "HSE06", "net_spin_μB": 2, "structure": "One Si lies 0.18 Å along the normal and 1.02 Å sideways from a site of Mo, with 4 Te at 2.58 (×2) and 2.60 (×2) Å and 2 Mo at 2.75 Å. From it, that site's other neighbours are 2 Te at 3.09 and 3.82 Å. One H lies 1.37 Å beyond the sheet's outer plane of atoms, leaning from its nearest atom, with 1 Te at 1.69 Å. The Si and the H are 5.45 Å apart.", "largest_moments_μB": ["Mo 0.49", "Mo 0.49", "Mo 0.44", "Mo 0.44", "Mo 0.20", "Mo 0.20", "Mo -0.08"], "Bader_charges_e": ["Si +0.59", "H -0.23"], "one_electron_levels_in_the_gap_eV": {"HSE06": ["0.03: up, filled, 63% on Mo, 35% on Te", "1.11: up, empty, 72% on Mo, 27% on Te", "1.38: up, empty, 55% on Mo, 41% on Te", "1.56: up, empty, 58% on Mo, 37% on Te, 5% on Si", "0.80: down, empty, 60% on Mo, 34% on Te, 6% on Si", "0.90: down, empty, 71% on Mo, 28% on Te"], "r²SCAN+rVV10 with spin–orbit coupling": ["0.32: empty", "0.40: empty", "0.74: empty", "0.96: empty"]}, "charge_correction_eV": 0.66, "nearest_atoms": ["Si 1.83 1.06 -0.18", "H -1.83 -1.06 3.25", "Te -0.93 -0.54 1.92", "Te -0.67 -0.39 -1.27", "Te 0.89 2.76 -1.89", "Te 2.83 -0.61 -1.89", "Te 0.90 2.63 1.68", "Te 2.73 -0.53 1.68", "Mo 4.54 0.61 -0.07", "Mo 2.80 3.63 -0.07", "Te -2.66 -3.61 1.93", "Te -4.45 -0.50 1.93", "Te 4.52 2.61 -1.89", "Mo -0.93 -2.64 0.16", "Mo -2.75 0.52 0.16", "Te 4.49 2.59 1.76", "Mo -0.88 3.74 -0.02", "Mo 2.80 -2.63 -0.02", "Te 0.99 -3.54 1.83", "Te -2.57 2.63 1.83"], "next_states_found": [{"higher_by_eV": {"HSE06": 0.02}, "net_spin_μB": 0, "structure": "One Si lies 0.19 Å along the normal and 1.00 Å sideways from a site of Mo, with 4 Te at 2.59 Å and 2 Mo at 2.77 Å. From it, that site's other neighbours are 2 Te at 3.05 and 3.80 Å. One H lies 1.38 Å beyond the sheet's outer plane of atoms, leaning from its nearest atom, with 1 Te at 1.69 Å. The Si and the H are 5.42 Å apart. Its moments are opposed (a broken-symmetry state), so this isn't a true gap between multiplets."}, {"higher_by_eV": {"HSE06": 0.2}, "net_spin_μB": 2, "structure": "One Si lies 0.22 Å along the normal and 0.96 Å sideways from a site of Mo, with 5 Te at 2.59 (×2), 2.63 (×2) and 2.92 Å and 2 Mo at 2.80 Å. From it, that site's other neighbours are 1 Te at 4.14 Å. One H lies 1.78 Å along the normal and 0.78 Å sideways from a site of Mo, with 1 Te at 1.68 Å. The sheet bends by 0.2 Å across the cell. The Si and the H are 2.70 Å apart."}]}, {"charge": 0, "method": "HSE06", "net_spin_μB": 1, "structure": "One Si lies 0.21 Å along the normal and 0.92 Å sideways from a site of Mo, with 5 Te at 2.60 (×3), 2.62 and 2.91 Å and 2 Mo at 2.81 and 2.83 Å. From it, that site's other neighbours are 1 Te at 3.75 Å. One H lies 1.39 Å beyond the sheet's outer plane of atoms, leaning from its nearest atom, with 1 Te at 1.69 Å. The Si and the H are 5.38 Å apart.", "largest_moments_μB": ["Mo 0.56", "Mo -0.56", "Mo 0.55", "Mo 0.50", "Mo 0.18", "Mo -0.12", "Mo 0.10"], "Bader_charges_e": ["Si +0.60", "H -0.24"], "one_electron_levels_in_the_gap_eV": {"HSE06": ["0.19: up, filled, 63% on Mo, 35% on Te", "1.18: up, empty, 63% on Mo, 35% on Te", "0.17: down, filled, 66% on Mo, 32% on Te", "0.94: down, empty, 66% on Mo, 30% on Te"], "r²SCAN+rVV10 with spin–orbit coupling": ["0.11 (×2): filled", "0.41: empty", "0.90: empty"]}, "nearest_atoms": ["Si 1.77 1.04 -0.21", "H -1.77 -1.04 3.27", "Te -0.88 -0.52 1.94", "Te -0.58 -0.33 -1.23", "Te 2.86 -0.59 -1.90", "Te 0.92 2.81 -1.91", "Te 2.73 -0.50 1.65", "Te 0.93 2.67 1.67", "Mo 2.82 3.64 -0.08", "Mo 4.57 0.62 -0.08", "Te -2.62 -3.59 1.93", "Te -4.41 -0.48 1.95", "Mo -0.87 -2.61 0.17", "Mo -2.71 0.51 0.17", "Te 4.54 2.62 -1.90", "Mo 2.85 -2.60 -0.02", "Mo -0.82 3.80 -0.02", "Te 4.51 2.60 1.75", "Te 1.05 -3.53 1.83", "Te -2.52 2.65 1.81"], "next_states_found": [{"higher_by_eV": {"HSE06": 0.01}, "net_spin_μB": 1, "structure": "One Si lies 0.10 Å along the normal and 1.14 Å sideways from a site of Mo, with 4 Te at 2.58 Å and 2 Mo at 2.70 Å. From it, that site's other neighbours are 2 Te at 3.31 and 3.82 Å. One H lies 1.34 Å beyond the sheet's outer plane of atoms, leaning from its nearest atom, with 1 Te at 1.69 Å. The Si and the H are 5.44 Å apart. Its moments are opposed (a broken-symmetry state), so this isn't a true gap between multiplets."}]}, {"charge": -1, "method": "HSE06", "net_spin_μB": 0, "structure": "One Si lies 0.20 Å along the normal and 0.89 Å sideways from a site of Mo, with 5 Te at 2.61 (×4) and 2.83 Å and 2 Mo at 2.85 Å. From it, that site's other neighbours are 1 Te at 3.72 Å. One H lies 1.37 Å beyond the sheet's outer plane of atoms, leaning from its nearest atom, with 1 Te at 1.69 Å. The Si and the H are 5.37 Å apart.", "largest_moments_μB": ["Mo -0.58", "Mo -0.58", "Mo 0.57", "Mo 0.57", "Mo 0.14", "Mo 0.09", "Mo 0.09"], "Bader_charges_e": ["Si +0.62", "H -0.25"], "one_electron_levels_in_the_gap_eV": {"HSE06": ["0.13: up, filled, 65% on Mo, 33% on Te", "0.33: up, filled, 67% on Mo, 31% on Te", "1.56: up, empty, 53% on Mo, 41% on Te, 5% on Si", "0.15: down, filled, 72% on Mo, 28% on Te", "0.34: down, filled, 52% on Mo, 43% on Te, 5% on Si"], "r²SCAN+rVV10 with spin–orbit coupling": ["0.14 (×2): filled", "0.25 (×2): filled"]}, "charge_correction_eV": 0.63, "nearest_atoms": ["Si 1.78 1.03 -0.20", "H -1.78 -1.03 3.26", "Te -0.85 -0.49 1.95", "Te -0.51 -0.30 -1.20", "Te 0.94 2.81 -1.91", "Te 2.90 -0.59 -1.91", "Te 0.95 2.66 1.66", "Te 2.78 -0.50 1.66", "Mo 4.60 0.60 -0.08", "Mo 2.82 3.68 -0.08", "Te -2.60 -3.57 1.93", "Te -4.39 -0.46 1.93", "Mo -0.85 -2.59 0.18", "Mo -2.67 0.56 0.18", "Te 4.54 2.62 -1.88", "Mo -0.81 3.80 -0.02", "Mo 2.88 -2.60 -0.02", "Te 4.52 2.61 1.73", "Te 1.07 -3.51 1.83", "Te -2.50 2.68 1.83"], "next_states_found": [{"higher_by_eV": {"HSE06": 0.27}, "net_spin_μB": 0, "structure": "One Si lies 0.21 Å along the normal and 0.90 Å sideways from a site of Mo, with 5 Te at 2.61 (×2), 2.63 (×2) and 2.76 Å and 2 Mo at 2.85 Å. From it, that site's other neighbours are 1 Te at 4.04 Å. One H lies 1.80 Å along the normal and 0.72 Å sideways from a site of Mo, with 1 Te at 1.68 Å. The sheet bends by 0.2 Å across the cell. The Si and the H are 2.64 Å apart."}]}], "lowest_neutral_shapes_of_the_search": [{"method": "r²SCAN+rVV10, roughly, in the small cell", "above_the_lowest_eV": 0.0, "net_spin_μB": 1, "structure": "One Si lies 0.12 Å along the normal and 1.13 Å sideways from a site of Mo, with 4 Te at 2.59 Å and 2 Mo at 2.72 Å. From it, that site's other neighbours are 2 Te at 3.34 and 3.79 Å. One H lies 1.35 Å beyond the sheet's outer plane of atoms, leaning from its nearest atom, with 1 Te at 1.70 Å. The Si and the H are 5.40 Å apart."}, {"method": "r²SCAN+rVV10, roughly, in the small cell", "above_the_lowest_eV": 0.17, "net_spin_μB": 1, "structure": "One Si lies 0.24 Å along the normal and 0.96 Å sideways from a site of Mo, with 5 Te at 2.62 (×2), 2.63, 2.68 and 2.86 Å and 2 Mo at 2.78 and 2.81 Å. From it, that site's other neighbours are 1 Te at 4.12 Å. One H lies 1.79 Å along the normal and 0.80 Å sideways from a site of Mo, with 1 Te at 1.69 Å. The Si and the H are 2.71 Å apart."}, {"method": "r²SCAN+rVV10, roughly, in the small cell", "above_the_lowest_eV": 0.25, "net_spin_μB": 1, "structure": "One Si lies 0.18 Å along the normal and 1.11 Å sideways from a site of Mo, with 4 Te at 2.59 (×2) and 2.62 (×2) Å and 2 Mo at 2.75 Å. From it, that site's other neighbours are 2 Te at 3.18 and 4.16 Å. One H lies 1.65 Å along the normal and 0.76 Å sideways from a site of Mo, with 1 Te at 1.69 Å. The Si and the H are 2.64 Å apart."}, {"method": "r²SCAN+rVV10, roughly, in the small cell", "above_the_lowest_eV": 0.72, "net_spin_μB": 1, "structure": "One Si lies 0.22 Å along the normal and 1.01 Å sideways from a site of Mo, with 5 Te at 2.62 (×2), 2.63 (×2) and 2.81 Å and 2 Mo at 2.78 Å. From it, that site's other neighbours are 1 Te at 3.94 Å. One H lies 1.69 Å from the sheet's middle plane, leaning from its nearest atom, with 1 Mo at 1.72 Å. The Si and the H are 4.55 Å apart."}], "the_same_neutral_atoms_as_another_defect": {"lower_by_eV": {"HSE06": 0.07, "r²SCAN+rVV10": 0.12}, "method": "HSE06", "net_spin_μB": 1, "structure": "One Si lies 0.27 Å along the normal and 0.88 Å sideways from a site of Mo, with 5 Te at 2.60 (×3), 2.63 and 2.83 Å and 2 Mo at 2.84 and 2.86 Å. From it, that site's other neighbours are 1 Te at 3.83 Å. One H lies in the sheet's middle plane, bridging two atoms, with 2 Mo at 1.88 Å. The Si and the H are 2.91 Å apart."}, "run_times": ["r²SCAN+rVV10 single point in our DFT code (36 atoms): 14 s on 4 vCPUs (AMD EPYC).", "r²SCAN+rVV10 rough relaxations of the search, up to eight in turn, in our DFT code, 23 runs (37 atoms): 41 to 3,348 s each on 4 vCPUs (AMD EPYC 9755).", "relaxations with a learned potential, and not DFT (37 atoms): 3 s on one shared H100.", "r²SCAN+rVV10 single point in our DFT code, 6 runs (108 to 109 atoms): 46 to 498 s each on 16 vCPUs (AMD EPYC, AMD EPYC 9755).", "r²SCAN+rVV10 relaxation in our DFT code, 18 runs (109 atoms): 242 to 1,393 s each on 16 vCPUs (AMD EPYC 9755).", "HSE06 single point in our DFT code (108 atoms): 408 s on 16 vCPUs (AMD EPYC).", "HSE06 relaxation in our DFT code, 16 runs (109 atoms): 17 to 79 s each on one H100.", "r²SCAN+rVV10 search for a lower electronic state in our DFT code, 6 runs (109 atoms): 783 to 4,240 s each on 16 vCPUs (AMD EPYC 9755, Intel Xeon 6975P-C).", "HSE06 search for a lower electronic state in our DFT code, 6 runs (109 atoms): 83 to 266 s each on one H100.", "screened hybrid single point in our DFT code (108 atoms): 43 s on one H200.", "screened hybrid single point with a search for a lower electronic state in our DFT code, 4 runs (109 atoms): 189 to 241 s each on one H100.", "rev-vdW-DF2 single point in our DFT code (108 atoms): 52 s on 16 vCPUs (AMD EPYC).", "rev-vdW-DF2 relaxation with a search for a lower electronic state in our DFT code, 4 runs (109 atoms): 361 to 945 s each on 16 vCPUs (AMD EPYC 9755).", "r²SCAN+rVV10 spin–orbit single point in our DFT code (108 atoms): 17 s on one H100.", "r²SCAN+rVV10 spin–orbit single point with a search for a lower electronic state in our DFT code, 4 runs (109 atoms): 28 to 83 s each on one H100.", "r²SCAN+rVV10 search for a lower electronic state in our DFT code, in which at least one calculation stopped for want of memory (109 atoms): 563 s on 16 vCPUs (AMD EPYC 9755).", "r²SCAN+rVV10 search for a lower electronic state in our DFT code (109 atoms): 48 s on one H100."]}